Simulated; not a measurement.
{"formula": "Ba2Si3O8", "space_group": "P2_1", "property": "point defect", "of": {"defect": "K on Ba's site", "site": ["Ba", "2a", 0.3568, 0.4554, 0.0329]}, "method": {"name": "r²SCAN supercell at one k-point, searched from several starting structures in PBEsol, corrected for its size, and set against HSE06's band edges", "program": "VASP 6.6.1, with our DFT code for the band edges and the permittivity, and pydefect 0.10.1 for the correction", "known_error": "Twenty-four acceptors' levels were 0.26 eV from measured ones on average, and mostly too deep; formation energies were 0.5 eV off for Schottky and Frenkel pairs, nearly all in halides, and a like calculation of neutral oxygen vacancies was 0.8 eV off."}, "notes": ["Only the nearest neighbours are listed, so longer bonds may be left out. An element's sites are numbered in the order in which the structure lists them.", "The remaining notes are on the crystal's structure and ground state.", "The gap in r²SCAN is typically 20 to 30% too narrow, by our tests."], "caution": "Some of these results are doubtful; see the notes after them.", "structure": {"cell": {"a": 12.47, "b": 4.693, "c": 13.992, "beta": 93.49}, "sites": [["Ba", "2a", 0.0819, 0, 0.1107], ["Ba", "2a", 0.083, 0.9547, 0.6112], ["Ba", "2a", 0.356, 0.4678, 0.5308], ["Ba", "2a", 0.3568, 0.4554, 0.0329], ["Si", "2a", 0.1498, 0.0221, 0.3886], ["Si", "2a", 0.1506, 0.9311, 0.8884], ["Si", "2a", 0.2236, 0.4323, 0.7752], ["Si", "2a", 0.224, 0.5289, 0.2758], ["Si", "2a", 0.4715, 0.5256, 0.812], ["Si", "2a", 0.475, 0.5268, 0.3123], ["O", "2a", 0.0293, 0.9531, 0.4153], ["O", "2a", 0.0309, 0.0097, 0.9152], ["O", "2a", 0.1409, 0.6031, 0.8424], ["O", "2a", 0.1469, 0.356, 0.3475], ["O", "2a", 0.184, 0.8576, 0.2898], ["O", "2a", 0.1898, 0.1003, 0.7923], ["O", "2a", 0.213, 0.4494, 0.1659], ["O", "2a", 0.2135, 0.499, 0.6644], ["O", "2a", 0.2352, 0.9539, 0.9787], ["O", "2a", 0.2347, 0.9815, 0.4778], ["O", "2a", 0.3428, 0.49, 0.8272], ["O", "2a", 0.3457, 0.4971, 0.3253], ["O", "2a", 0.4649, 0.9468, 0.5886], ["O", "2a", 0.4657, 0.9443, 0.0901], ["O", "2a", 0.4962, 0.8587, 0.7855], ["O", "2a", 0.4986, 0.3592, 0.7136]], "relaxed_in": "r²SCAN", "starting_structure": "a calculated one from the Materials Project"}, "values": {"stable_charges": null, "transition_levels": null, "formation_energy_with_fermi_level_at_valence_band_top_eV": null, "formation_energy_with_fermi_level_in_mid_gap_eV": null}, "ground_state": {"method": "r²SCAN", "program": "our DFT code", "energy_above_hull_meV_per_atom": 0, "magnetic_order": "none"}, "notes_on_the_results": {"notes": ["Charges from +3 to −1 were calculated, in a supercell of 104 atoms whose images lie 9.4 Å apart. There, at one mean-value k-point, away from Γ, VASP relaxed 140 defect structures with PBEsol, and then, with r²SCAN, the best at each charge that the defect held. A relaxation stops, often at its first step in the second functional, once it is predicted to gain under 4 meV more in the first or 8 meV in the second, and that gain is counted. One that runs out of steps may have up to 50 meV left. The size correction (after Kumagai and Oba) uses a static permittivity of 6.8 to 10.0 by axis. Each of three sites of Ba had its own search through the charges. The numbers here are for the site Ba4, on which the defect costs least in PBEsol at a charge of −1. Of the four sites that Ba has, only three were calculated.", "The band edges are HSE06's, by our DFT code, 6.3 eV apart. Aligned by the mean electrostatic potential, HSE06's valence-band top lies 0.80 eV below r²SCAN's, and its conduction-band bottom 0.31 eV above r²SCAN's, whose gap is 5.17 eV with the supercell's settings. Unless it is said below, a deep level stays put while those edges move, so its depth changes by that edge's shift.", "The defect's levels aren't settled, since at a charge of +2 a run didn't finish or didn't settle.", "The study goes on without counting those runs of the defect, so none of the numbers below is settled. As the Fermi level rises through the gap, the defect's charge goes from 0 to −1. (0/−1) lies 1.79 eV above the valence-band top and 4.49 eV below the conduction-band bottom: its hole traps itself on a pair of O that were 2.66 Å apart. That comes from the closed shell's own orbital, counted from the band edge, which avoids the self-interaction that spreads such a carrier. This level moves with that edge, so HSE06's shift is no part of its depth. A missing state could only deepen the acceptor level.", "At a charge of −1, it has 8 O at 2.75 to 3.09 Å, where Ba had 8 O at 2.66 to 3.08 Å. At a charge of 0 the defect has the trapped hole. It is shared by two O, which close from 2.66 to 2.39 Å and hold 59% and 36% of its orbital.", "Formation energy, not settled: −0.10 eV with the Fermi level in mid-gap (1.26 eV at the valence-band top and −3.24 eV at the conduction-band bottom), under the conditions of growth that favour the defect most, with chemical potentials, counted from the elements at 0 K, of −2.55 eV for K and −5.92 eV for Ba, in equilibrium with O₂ gas at 1000 K and 1 bar, solid BaSiO₃ from the Materials Project and solid K₂Ba₅Si₁₂O₃₀ from the Materials Project. Where the energy is below zero, the defect would form until it had moved the Fermi level.", "At a charge of 0 the defect can capture an electron from the conduction-band bottom, which frees 4.49 eV. Its luminescence isn't settled, since its levels aren't, so these numbers are only for information. The atoms then move, by 4.1 amu^½ Å in mass-weighted distance, and give 1.45 eV to phonons, so the emission peaks at 3.04 eV. Of that relaxation, 0.38 eV is the correction for the cell's size, mostly for the ions' polarisation beyond it. The motion and its forces are only those within the cell. By the forces that set off that motion, the phonons' mean energy is 66 meV, and so the Huang–Rhys factor is 22. That makes the band 0.73 eV wide at half its height in the cold, and 0.79 eV at 300 K. The two states' parabolas cross 1.6 eV up, which is the classical barrier to capture without light. Any error in HSE06's gap passes into these energies.", "At a charge of +3, +2, +1 and −1 at least one starting structure didn't settle, or rearranged the whole cell, and is left out.", "The levels on the other sites are only for information, and are from r²SCAN's energies, counted from HSE06's valence-band top. On Ba2 it costs 0.05 eV less in mid-gap, and has (0/−1) at 1.81 eV, though that isn't settled. On Ba1 it costs 0.05 eV less in mid-gap, and has (0/−1) at 1.81 eV, though that isn't settled. On Ba2 the levels aren't settled, since at a charge of +3, +2, +1 and 0 a run didn't finish or didn't settle. On Ba1 the levels aren't settled, since at a charge of +3 and +1 a run didn't finish or didn't settle. So a lower state on another site may have been missed."]}, "run_times": {"this_property": ["Our DFT code, r²SCAN single point (52 atoms, 12 k-points): 16 s on 16 vCPUs (AMD EPYC).", "Our DFT code, HSE06 single point with band energies (52 atoms, 6 k-points, bands at 6 k-points): 6.8 min on 32 vCPUs (AMD EPYC).", "Our DFT code, r²SCAN single point with band energies (52 atoms, 30 k-points, bands at 4 k-points): 24 s on 16 vCPUs (AMD EPYC).", "Our DFT code, r²SCAN DFPT Γ-point phonons, permittivity and Born charges with their ground state (52 atoms, 12 k-points, further k-points of its own for the field's response): 7.2 min on 16 vCPUs (AMD EPYC).", "pydefect, finite-size charge corrections, 145 runs: 2 to 5 s each on 4 vCPUs, summing to 7.3 min.", "Its runs, timed or not, include those on the perfect crystal, and any on an element, but not those behind its hull of competing phases."]}}